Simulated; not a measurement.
{"formula": "CuSe2", "space_group": "C2/m", "property": "optical response and colour of a metal", "method": {"name": "r²SCAN", "program": "dft", "known_error": "In our tests on 21 metals, its reflectance near 633 nm missed the measured one by 4 percentage points in the median, but by 19 to 28 in copper, TiN and AuAl₂, and in an earlier test by 38 in VN."}, "notes": ["The spectrum is that of independent particles, without local fields or spin–orbit coupling. The free electrons' damping isn't calculated, but taken as 0.1 eV. The transitions between bands are smeared by 0.1 eV, and their lifetimes, which would smooth peaks and dips, are left out.", "A reflectance is a flat surface's at normal incidence, and the colour is that of its mirror reflection in daylight. They and ε are means over polarisations. The film is free-standing and has that mean ε, and the sunlight is AM1.5G. The sphere is far smaller than the wavelength, and a value for a range is a mean over photon energy.", "r²SCAN puts the filled d bands of Cu too high, so any transitions from them begin too low, in a true metal by some tenths of an eV. Local fields would change ε most for light polarised perpendicular to its layers.", "The lowest plasmon is taken as the first energy at which ε₁ rises through zero with an ε₂ under 2, or under 5 if that zero is sharp. The strongest peak of energy loss can lie far higher. Over 8 eV ε₁ often grazes zero, so the plasmon can be many eV wide, and another zero could have counted. Its energy hasn't been tested against measurement."], "caution": "The crystal's structure or ground state is in some doubt; see the notes after the results.", "values": {"unscreened_plasma_energy_of_free_electrons_eV": 4.07, "least_unscreened_plasma_energy_over_polarisations_eV": 1.67, "polarisation_of_plasmon_and_onset": "in the direction in which the crystal conducts best", "lowest_plasmon_eV": 19.02, "interband_onset_eV": null, "reflectance_percent": {"450 nm": 33, "550 nm": 33, "633 nm": 34, "650 nm": 34}, "permittivity_at_633_nm": {"ε1": 3.6, "ε2": 8.4}, "interband_ε2": {"0.5 eV": 26, "0.75 eV": 9.6, "1 eV": 4.0, "1.25 eV": 5.0, "1.5 eV": 6.4, "2 eV": 8.1, "3 eV": 8.5, "5 eV": 6.3}, "colour_CIELAB": {"L*": 64, "a*": 2, "b*": -1, "C*": 2}, "sunlight_absorbed_by_an_opaque_piece_percent": 56, "daylight_through_a_10_nm_film_percent": 47, "width_of_hyperbolic_range_eV": 0.51, "absorption_of_a_small_sphere_in_water_um2_per_um3": {"400 to 700 nm": 20, "700 to 1350 nm": 13}, "mean_interband_ε2_from_800_to_2500_nm": 8.2}, "measured": ["Measured on CuSe2 (phase not stated): plasma energy 5.4 eV (approximate, free-carrier part with interband transitions removed, reflectivity Drude-oscillator fit)."], "structure": {"cell": {"a": 20.544, "b": 3.677, "c": 4.907, "beta": 94.4}, "sites": [["Cu", "2a", 0, 0, 0], ["Cu", "4i", 0.3482, 0, 0.4651], ["Se", "4i", 0.1291, 0, 0.8497], ["Se", "4i", 0.1949, 0, 0.263], ["Se", "4i", 0.4666, 0, 0.6837]], "relaxed_in": "r²SCAN", "starting_structure": "a calculated one from the Alexandria database"}, "ground_state": {"method": "r²SCAN", "program": "dft", "energy_above_hull_meV_per_atom": 19, "magnetic_order": "none"}, "notes_on_the_results": {"notes": ["The free electrons' plasma energy is 4.07 eV (5.1 along c, 4.6 along b and 1.7 along a). The plasmon is given for light polarised in the direction in which the crystal conducts best. That polarisation's ε₁ first rises through zero at 1.47 eV, but with an ε₂ of 6.0 that is too damped to count as a plasmon. The lowest zero that is sharp, or has little loss, is the plasmon at 19.02 eV.", "Up to 8 eV, the mean ε₂ of the transitions between bands has local peaks of 8.6 at 2.8 eV and 7.4 at 6.1 eV. For light polarised in the direction in which the crystal conducts best, the ε₂ of the transitions between bands is already over 1 at 0.3 eV, the lowest energy that is looked at, so no onset is given. A clear window, in which it stays under 1 just above the plasmon, is looked for only where the plasmon lies under 5 eV.", "At 633 nm, depending on the polarisation, the reflectance runs from 29 to 38%, a contrast of 9 points.", "Between 0.5 and 5 eV, a small sphere of it in water absorbs with its most prominent peak at 3.48 eV, where its cross-section for each volume is 30 μm² per μm³ and ε is 0.14 + 8.9i for the polarisation that absorbs most. The sphere's plasmon needs ε₁ near −3.5 and a small ε₂.", "From 0.90 eV to 1.41 eV the crystal is hyperbolic: ε₁ is negative for one polarisation and positive for another, and in both larger in size than ε₂. The loss matters least at 1.08 eV, where ε is −15 + 6.0i along c and 9.2 + 3.9i perpendicular to the bc plane. Its lower end is set by the positive ε₁, and just beyond it ε is 3.6 + 3.6i perpendicular to the bc plane. Its upper end is set by the negative ε₁, and just beyond it ε is −4.7 + 4.8i along b.", "The remaining notes are on the crystal's structure and ground state.", "Another structure of this formula, a measured one (COD 4105298) in space group Pnnm, lies 16 meV per atom below the crystal."]}, "run_times": {"this_property": ["r²SCAN single point with independent-particle optics (9 atoms, 405 k-points, 132 bands, k·p interpolation between the k-points): 54 s on 16 vCPUs (Intel Xeon)."]}}